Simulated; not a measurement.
{"fragment": "Al(CH3)Cl", "formula": "AlCH3Cl", "face": "Rh(111)", "about": "Part of a network of reactions for the thermal atomic layer deposition of Rh on itself. The slab was cut from the crystal at rev-vdW-DF2's lattice (a = 3.811 Å), and is 6.6 Å thick, with its lowest 50% of atoms held. In rev-vdW-DF2's tests of this slab with Cl, CO and an adatom, a finer k-mesh than the energies' moved an energy of adsorption by up to 0.01 eV (0.6%), a wider cell (where the site was the same) by 0.04 eV (2.1%), and more held layers by 0.06 eV (3.0%), where the percentages are of those energies' mean size. The clean slab has no moment in rev-vdW-DF2, but r²SCAN+rVV10 has a magnetic state that is 3 meV an atom lower, which isn't used.", "method": "Plane-wave PAW DFT. rev-vdW-DF2 made the structures and vibrations, from starts that learned potentials proposed, and r²SCAN+rVV10, optB88-vdW and RPBE are single points on those structures. optB88-vdW is close kin to rev-vdW-DF2, so their agreement shows little, and RPBE has no dispersion, so it binds large fragments too weakly. A star marks what is adsorbed. Each fragment is alone in its cell on a clean face, where a film that grows is crowded and rough. Energies are electronic, with no zero-point energy unless they say so. The slab is Rh64, with its lowest 32 atoms held, in a cell of 1.01 nm² by 25 Å, with a dipole correction. Its k-mesh is 2×2 shifted for structures and 3×3 shifted for energies, which are extrapolated from a Gaussian smearing of 0.2 eV. Each energy had a search for lower electronic states. rev-vdW-DF2's also tested for a magnet, and the other methods have spin only where it found one. Free molecules and solids were relaxed in rev-vdW-DF2 too, in cells and meshes of their own, and each method has one cutoff for them and the slab. Atoms count as bonded within 1.22 times the sum of their covalent radii plus 0.1 Å, and hollows of different stacking aren't told apart. Wavenumbers are with the slab held still, so by the reduced mass the stretch of a bond to one of its atoms is too low, by up to about half where that atom is much the lighter.", "search": "The learned potential PET-MAD relaxed 112 starts, which were made by docking it at random sites. It then tried 64 changes to the lowest. Another learned potential relaxed 144 more starts. DFT relaxed 4 of the proposed structures.", "known_errors": ["Against 9 binding energies of H, O and small molecules on Ru, Rh and Ir, derived from measurements, the mean absolute error was 0.33 eV (29% of the mean size) in rev-vdW-DF2, 0.49 (43%) in r²SCAN+rVV10, 0.33 (29%) in optB88-vdW and 0.29 (25%) in RPBE. In rev-vdW-DF2, all of them were too strong. RPBE's error is mostly that of NH₃ and two alkanes, which it binds too weakly or not at all. In rev-vdW-DF2, 7 differences between them of over 0.2 eV (0.61 on average) were 25% off, and 100% had the right sign. So rev-vdW-DF2 missed our pass mark (0.2 eV and 25%, with differences under 50% off and 85% right in sign). Trends between faces are barely tested. No measured case had a halogen, a precursor or a large ligand, or was on Mo or a compound.", "In all 26 whole reactions that were checked against tabulated enthalpies (of metal halides, carbonyls and RuO₄), all four methods put the way from the gaseous precursor to the film too far uphill, by a mean 1.6 to 1.9 eV a molecule (47% to 57% of the mean size). Their spread doesn't show this error, and how it's shared among the steps is unknown.", "A random 75 early fragments were searched again, about three times as hard and from another seed. In rev-vdW-DF2 that found a state over 0.1 eV lower (3% of a mean formation energy) in 6 of them, by at most 0.8 eV. The larger ones among them had had about 50 to 65 starts on PET-MAD, where later ones have 112."], "first_starts_that_became_something_else_on_PET-MAD": {"AlCl* + CH3*": 18, "Al(CH3)* + Cl*": 3}, "formation_energy_eV": {"reaction": "Al(solid) + CH4(g) + HCl(g) → Al(CH3)Cl* + H2(g)", "rev-vdW-DF2": -2.47, "r²SCAN+rVV10": -2.68, "optB88-vdW": -2.66, "RPBE": -1.61, "range": "1.07 eV, 45% of their mean size (0.21 eV without RPBE)", "signs": "agree"}, "in_rev-vdW-DF2": {"bonded": "Al to 3 Rh; Cl to 1 Rh", "bonds_to_the_slab_Å": {"Al1–Rh(s)": [2.48, 2.48, 2.94], "Cl6–Rh(s)": [2.44]}, "own_bonds_Å": {"Al1–C2": 1.96, "C2–H3": 1.1, "C2–H4": 1.1, "C2–H5": 1.1, "Al1–Cl6": 2.3}, "bader_charge_e": 0.75, "bader_charges_e": {"Al1": 2.07, "C2": -0.71, "H3": 0.01, "H4": 0.01, "H5": 0.01, "Cl6": -0.65}, "work_function_eV": {"clean": 5.43, "with_it": 5.26}, "d_band_centre_of_the_bonded_atoms_when_clean_eV": -1.77, "largest_move_of_a_slab_atom_Å": 0.1, "wavenumbers_cm-1": "39 52 63 90 104 150 185 241 317 621 630 662 1154 1387 1396 2936 3016 3028", "poses_and_their_eV_above_it_on_the_structures_mesh": [["Al to 3 Rh; Cl to 1 Rh", 0.0], ["Al to 3 Rh; C to 1 Rh", 0.14]], "structure_Å": "Al1 0.00 0.00 2.07; C2 0.00 -0.98 3.76; H3 0.89 -0.72 4.35; H4 0.00 -2.07 3.58; H5 -0.89 -0.72 4.35; Cl6 -0.02 2.25 2.54; Rh(s) 0.00 2.18 0.10; Rh(s) 1.39 -0.19 0.02; Rh(s) -1.39 -0.18 0.02"}, "doubts": ["Some of these results are doubtful; see the notes after them."], "notes_on_the_results": {"doubts": ["In DFT 2 of its 4 starts didn't stay whole, and the lowest of those became Al(CH3)* + Cl*, so this minimum may be a high and short-lived one, whose energy is no guide to how strongly the face binds it."]}, "run_times": ["a search for a fragment's poses with the learned potential PET-MAD (70 atoms): 429 s on 16 vCPUs (AMD EPYC).", "relaxations with a learned potential, and not DFT (70 atoms): 18 s on one shared H100.", "rev-vdW-DF2 relaxation of a slab, 5 runs (64 to 70 atoms): 27 to 480 s each on 16 vCPUs (AMD EPYC, Intel Xeon).", "rev-vdW-DF2 single point on a slab, with a search for lower electronic states, 3 runs (64 to 70 atoms): 18 to 774 s each on 16 vCPUs (AMD EPYC, Intel Xeon).", "r²SCAN+rVV10 single point on a slab, with a search for lower electronic states, 2 runs (64 to 70 atoms): 101 to 790 s each on 16 vCPUs (AMD EPYC, Intel Xeon).", "optB88-vdW single point on a slab, with a search for lower electronic states, 2 runs (64 to 70 atoms): 40 to 191 s each on 16 vCPUs (AMD EPYC, Intel Xeon).", "RPBE single point on a slab, with a search for lower electronic states, 2 runs (64 to 70 atoms): 29 to 46 s each on 16 vCPUs (AMD EPYC).", "rev-vdW-DF2 force constants of an adsorbate by finite differences in the DFT code (70 atoms): 628 s on 16 vCPUs (AMD EPYC)."]}